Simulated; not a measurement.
{"fragment": "Ni(CH2CHCH2)Cp", "formula": "NiC8H10", "covered_by": "CH2CHCH2*, 2 in the cell, or 1.9 a nm²", "abbreviations": {"Cp": "cyclopentadienyl, C5H5"}, "face": "δ-Ni₂Si(100)", "about": "Part of a network of reactions for the thermal atomic layer deposition of Ni2Si on itself. The slab was cut from the crystal at rev-vdW-DF2's lattice (a = 5.016, b = 3.715, c = 7.040 Å), and is 6.9 Å thick, with its lowest 44% of atoms held and Ni outermost. In rev-vdW-DF2 it had the lowest surface energy, by only 1 to 3%, of 57 endings of 9 low-index faces that aren't polar, each in its smallest cell, at chemical potentials midway between those of the film's equilibria with its two neighbouring solids. In rev-vdW-DF2's tests of this slab with Cl, CO and an adatom, a finer k-mesh than the energies' moved an energy of adsorption by up to 0.007 eV (0.5%), a wider cell (where the site was the same) by 0.009 eV (0.7%), and more held layers by 0.07 eV (5.0%), where the percentages are of those energies' mean size. The film is taken to be this form of the crystal, though it may grow in another, or be amorphous.", "method": "Plane-wave PAW DFT in our DFT code. rev-vdW-DF2 made the structures and vibrations, from starts that learned potentials proposed, and r²SCAN+rVV10, optB88-vdW and RPBE are single points on those structures. optB88-vdW is close kin to rev-vdW-DF2, so their agreement shows little. RPBE has no dispersion, so it binds large fragments too weakly, to the slab and to each other. A star marks what is adsorbed. Energies are electronic, with no zero-point energy unless they say so. PET-MAD ran with D3 dispersion. The slab is Ni48Si24, with its lowest 32 atoms held, in a cell of 1.05 nm² by 22.5 Å, with a dipole correction. Its k-mesh is 2×2 shifted for structures and 3×3 for energies, which are extrapolated from a Gaussian smearing of 0.2 eV. Each energy had a search for lower electronic states. rev-vdW-DF2's also tested for a magnet, and the other methods have spin only where it found one. In a bond or a structure the slab's atoms are marked (s) and the layer's (l), and z is from the slab's highest atom under the layer alone. Atoms count as bonded within 1.22 times the sum of their covalent radii plus 0.1 Å, and hollows of different stacking aren't told apart. Wavenumbers are with the slab held still, so by the reduced mass the stretch of a bond to one of its atoms is too low, by up to about half where that atom is much the lighter. The layer is held still too, so the stretch of a heavy atom's bond to one of its light atoms can be several times too low. The layer's copies are spectators, and whatever the equation names is added to them. Every structure has that same count, which stay whole on the slab but are arranged anew, and its energy is taken against the layer alone, as its own search arranged it, which needn't be the lowest way. What is added can squeeze the spectators into the rest of a small cell, which can cost more than on a wide face at this coverage. Only a metal atom that is added, bare or in a complex, may bond to spectators, and not if one of its ligands is their like. Any other bond to one counts as another species, and so as another step. Whether such a layer would form, or last at a process's temperature, isn't tested here.", "the_layer_alone_in_rev-vdW-DF2": {"copies_by_their_bonds": {"C to 1 Ni (×3)": 2}}, "known_errors": ["Against 9 binding energies of H, O and small molecules on Ru, Rh and Ir, derived from measurements, the mean absolute error was 0.33 eV (29% of the mean size) in rev-vdW-DF2, 0.49 (43%) in r²SCAN+rVV10, 0.33 (29%) in optB88-vdW and 0.29 (25%) in RPBE. In rev-vdW-DF2, all of them were too strong. RPBE's error is mostly that of NH₃ and two alkanes, which it binds too weakly or not at all. In rev-vdW-DF2, 7 differences between them of over 0.2 eV (0.61 on average) were 25% off, and 100% had the right sign. So rev-vdW-DF2 missed our pass mark (0.2 eV and 25%, with differences under 50% off and 85% right in sign). Trends between faces are barely tested. No measured case had a halogen, a precursor or a large ligand, or was on Mo or a compound.", "In all 26 whole reactions that were checked against tabulated enthalpies (of metal halides, carbonyls and RuO₄), all four methods put the way from the gaseous precursor to the film too far uphill, by a mean 1.6 to 1.9 eV a molecule (47% to 57% of the mean size). Their spread doesn't show this error, and how it's shared among the steps is unknown.", "That check is of clean faces. Among spectators only two values were checked, water's binding among O on Ru and CO's barrier to burning among O on Rh (with 0.44 of a layer, against the measured 0.5), and the mean absolute error was 0.18 eV (20% of the mean size) in rev-vdW-DF2, 0.33 (37%) in r²SCAN+rVV10, 0.18 (21%) in optB88-vdW and 0.27 (30%) in RPBE. These are too few for a pass.", "A lower arrangement may exist. A fragment that is no step's reactant has seldom had such a start.", "Of 161 random states and tops on covered faces, a search twice as long from another seed found one lower by over 0.1 eV for 29 (18%), by 1.12 eV at most, and only a higher one for 25. It found one for 1 of the 2 that had none.", "In 14 random cases with no spin in the narrower cells, VASP's r²SCAN+rVV10 gave the saddles' heights over their two ends within 0.008 eV of this program's on average (1.0% of their mean size), and 0.04 eV at worst."], "search": "The learned potential PET-MAD relaxed 56 starts, and then 32 changes to the lowest. The starts brought the free molecule down onto the layer or into a hole in it, or took its poses from the clean face, so a lower form may lie behind a barrier. Some were set aside, as it broke up (5 starts). Another learned potential relaxed the lowest again. DFT relaxed 4 of the proposed structures. The given state is from one that was taken from the path of a step.", "reaction": "Ni(CH2CHCH2)Cp(g) → Ni(CH2CHCH2)(Cp)*", "its_energy_eV": {"covered": {"rev-vdW-DF2": -2.03, "r²SCAN+rVV10": -2.31, "optB88-vdW": -1.96, "RPBE": 0.56, "range": "2.87 eV, 167% of their mean size (0.35 eV without RPBE)", "signs": "differ, but only by RPBE's"}, "clean": {"rev-vdW-DF2": -3.25, "r²SCAN+rVV10": -3.56, "optB88-vdW": -3.1, "RPBE": -1.29}}, "rise_from_the_clean_face_eV": {"rev-vdW-DF2": 1.22, "r²SCAN+rVV10": 1.25, "optB88-vdW": 1.14, "RPBE": 1.85, "range": "0.71 eV, 52% of their mean size (0.11 eV without RPBE)", "signs": "agree"}, "entrance": "PET-MAD pressed the molecule through the layer onto the slab and lifted it off in several ways, and DFT relaxed only the highest point of the lowest one or two, with the height of its centre held and springs that keep its bonds from stretching far, which can raise it. A point whose layer then moved by over 0.8 Å is passed over, so the easiest way in may be lower. It lay 5.1 Å from the slab, and at -0.27 eV against the free molecule in rev-vdW-DF2. So no clear barrier over the gas was seen, but the potential may hide one further in. The layer moved by up to 0.4 Å in that relaxation, so a point further in may lie higher.", "in_rev-vdW-DF2": {"bonded": "Ni to 1 Ni and 2 Si; C to 1 Ni (×5)", "bonded_on_the_clean_face": "Ni to 3 Ni and 2 Si; C to 2 Ni; C to 1 Ni (×5)", "bonds_to_the_slab_Å": {"Ni1–Si(s)": [2.34, 2.42], "Ni1–Ni(s)": [2.56], "C2–Ni(s)": [2.02], "C10–Ni(s)": [2.16], "C12–Ni(s)": [2.04], "C16–Ni(s)": [2.07], "C18–Ni(s)": [2.16]}, "own_bonds_Å": {"Ni1–C5": 2.21, "C2–C5": 1.47, "Ni1–C7": 2.1, "C5–C7": 1.39, "C10–C12": 1.43, "Ni1–C14": 2.08, "C12–C14": 1.46, "C14–C16": 1.47, "C10–C18": 1.49, "C16–C18": 1.42}, "bader_charge_e": -0.5, "bader_charges_e": {"Ni1": 0.21, "C2": -0.15, "C5": -0.08, "C7": -0.14, "C10": -0.14, "C12": -0.12, "C14": -0.1, "C16": -0.13, "C18": -0.13}, "work_function_eV": {"the_layer_alone": 4.36, "with_it": 3.88}, "wavenumbers_cm-1": "59 114 147 151 161 166 171 204 234 244 295 334 350 363 425 482 564 586 615 697 702 711 743 748 786 828 847 880 896 925 936 962 976 996 1016 1031 1047 1153 1216 1245 1274 1281 1345 1366 1374 1415 1489 2965 3012 3018 3024 3041 3061 3072 3081 3118 3144", "to_the_nearest_spectators_Å": ["H3–H(l) 1.90", "H9–H(l) 1.93"], "structure_Å": "Ni1 0.00 0.00 0.67; C2 0.58 -3.00 1.38; H3 0.07 -3.85 1.86; H4 1.65 -3.21 1.33; C5 0.29 -1.71 2.04; H6 1.11 -1.29 2.64; C7 -0.97 -1.14 2.14; H8 -1.22 -0.43 2.93; H9 -1.80 -1.68 1.69; C10 1.80 3.17 1.44; H11 2.06 4.24 1.55; C12 0.60 2.58 1.92; H13 -0.21 3.13 2.41; C14 0.84 1.17 2.17; H15 0.37 0.72 3.05; C16 2.26 0.92 1.91; H17 2.82 0.12 2.41; C18 2.86 2.12 1.44; H19 3.91 2.37 1.58; Ni(s) 0.74 0.96 -1.59; Si(s) -1.43 1.34 -0.75; Si(s) 1.34 -1.16 -0.86; Ni(s) -0.17 -2.87 -0.49; Ni(s) 0.27 2.92 -0.06; Ni(s) 2.73 0.60 -0.08; H(l) -1.70 -3.98 2.56; H(l) -3.55 -2.13 2.39"}, "notes": ["Ni(CH2CHCH2)(Cp)* is bound differently on the clean face (Ni to 3 Ni and 2 Si; C to 2 Ni; C to 1 Ni (×5)), so the two faces' values are of unlike states."], "doubts": ["Some of these results are doubtful; see the notes after them."], "notes_on_the_results": {"doubts": ["Ni(CH2CHCH2)(Cp)* has a ring that lies on the surface, and holds its Ni by only one carbon, so it's well on the way to splitting.", "Ni(CH2CHCH2)(Cp)* on the clean face has a ring that lies on the slab, and holds its Ni by only one carbon, so it's well on the way to splitting."]}, "run_times": ["a search for a fragment's layers with the learned potential PET-MAD (152 atoms): 7,235 s on 16 vCPUs (AMD EPYC).", "anneals by molecular dynamics, and relaxations with a learned potential, and not DFT (88 atoms): 114 s on one shared H100.", "relaxations with a learned potential, and not DFT, 2 runs (88 to 107 atoms): 1 s each on one shared H100.", "rev-vdW-DF2 relaxation of a slab in our DFT code, 9 runs (88 to 107 atoms): 88 to 249 s each on 16 vCPUs (AMD EPYC, Intel Xeon).", "rev-vdW-DF2 single point on a slab in our DFT code, with a search for lower electronic states, 8 runs (88 to 107 atoms): 22 to 1,137 s each on 16 vCPUs (AMD EPYC, Intel Xeon).", "a search for a fragment's poses with the learned potential PET-MAD (91 atoms): 1,487 s on 16 vCPUs (AMD EPYC).", "a search for a fragment's poses among spectators with the learned potential PET-MAD (107 atoms): 2,567 s on 16 vCPUs (Intel Xeon).", "r²SCAN+rVV10 single point on a slab in our DFT code, with a search for lower electronic states, 4 runs (88 to 107 atoms): 111 to 280 s each on 16 vCPUs (AMD EPYC, Intel Xeon).", "optB88-vdW single point on a slab in our DFT code, with a search for lower electronic states, 4 runs (88 to 107 atoms): 50 to 117 s each on 16 vCPUs (AMD EPYC, Intel Xeon).", "RPBE single point on a slab in our DFT code, with a search for lower electronic states, 4 runs (88 to 107 atoms): 33 to 62 s each on 16 vCPUs (AMD EPYC, Intel Xeon).", "rev-vdW-DF2 force constants of an adsorbate by finite differences in our DFT code, 4 runs (107 atoms): 428 to 627 s each on 16 vCPUs (AMD EPYC, Intel Xeon).", "rev-vdW-DF2 relaxation with a molecule's height held in our DFT code, with the learned potential PET-MAD choosing the steps, 2 runs (107 atoms): 141 to 169 s each on 16 vCPUs (AMD EPYC)."]}